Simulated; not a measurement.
{"formula": "NiPt3Se8", "space_group": "R-3m", "property": "relaxed structure and formation energy", "method": {"name": "r²SCAN+rVV10", "program": "dft", "known_error": "On layered crystals in our tests, it missed measured formation enthalpies by 0.08 eV per atom and volumes by 1.9% on average. Its competing phases and elements may have used one too. Put on one zero, their energies agreed within 0.13 meV per atom in nine of ten, but about one magnetic run in fifty ended in another state."}, "notes": ["A learned potential took the relaxation's first steps, and DFT finished it. No distortion of lower symmetry was looked for, except any that an order of spins or orbitals brings, so the crystal may be unstable against one.", "The values with spin–orbit coupling rest on a further run, with no atom moved. All the others leave it out.", "The hull is built from a list of measured and predicted phases of these elements, in the same method. Most of those were relaxed by a learned potential and then loosely by DFT, which in a few left the potential's cell as it was.", "In our tests the cohesive energies of 22 transition metals missed by 0.4 eV per atom on average, and a compound carries its elements' errors in proportion.", "The states at the Fermi level are averaged over about 0.1 eV.", "A label such as Se1 counts that element's sites, in the structure's order.", "The formation energy is relative to ferromagnetic fcc Ni, fcc Pt and trigonal Se.", "Our list of phases has no other structure of this formula, so none was compared."], "values": {"formation_energy_eV_per_atom": -0.39, "energy_above_hull_meV_per_atom": 28, "cohesive_energy_eV_per_atom": 4.13, "band_gap_eV": 0.0, "states_at_fermi_level_per_eV_per_atom": 0.15, "unenhanced_sommerfeld_coefficient_mJ_per_K2_per_mol_of_atoms": 0.35, "density_g_per_cm3": 8.08, "volume_Å3_per_atom": 21.84, "magnetic_order": "none", "formation_energy_with_spin_orbit_eV_per_atom": -0.385, "band_gap_with_spin_orbit_eV": 0.0, "states_at_fermi_level_with_spin_orbit_per_eV_per_atom": 0.17, "dimensions_of_bonding": 2, "is_polar": false, "nearest_neighbours_Å": {"Ni–Se": 2.41, "Pt–Se": 2.5}, "neighbours": {"Ni": "6 Se at 2.41 Å [NiSe₆ octahedron, angles 86 to 94°]", "Pt": "6 Se at 2.50 Å [PtSe₆ octahedron, angles 82 to 98°]", "Se1": "3 Pt at 2.50 Å", "Se2": "1 Ni at 2.41 Å and 2 Pt at 2.50 Å"}, "shortest_distances_of_other_pairs_Å": {"Ni–Pt": 3.65, "Pt–Pt": 3.65}, "lowest_mixture_of_other_formulas": [{"formula": "PtSe2", "space_group": "P-3m1", "share_of_atoms": 0.75, "formation_energy_eV_per_atom": -0.443, "structure_is_from": "the Materials Project"}, {"formula": "NiSe2", "space_group": "Pa-3", "share_of_atoms": 0.25, "formation_energy_eV_per_atom": -0.346, "structure_is_from": "the Materials Project"}], "energy_above_that_mixture_meV_per_atom": 28}, "structure": {"cell": {"a": 7.296, "c": 17.056}, "sites": [["Ni", "3a", 0, 0, 0], ["Pt", "9e", 0.5, 0, 0], ["Se", "6c", 0, 0, 0.2548], ["Se", "18h", 0.161, 0.839, 0.0759]], "relaxed_in": "r²SCAN+rVV10", "before_relaxation": {"source": "a calculated one from the Alexandria database", "space_group": "C2/m", "cell": {"a": 12.846, "b": 7.417, "c": 7.69, "beta": 124.47}, "sites": [["Ni", "2a", 0, 0, 0], ["Pt", "2b", 0, 0.5, 0], ["Pt", "4e", 0.25, 0.25, 0], ["Se", "4i", 0.2286, 0, 0.2014], ["Se", "4i", 0.262, 0, 0.7896], ["Se", "8j", 0.0119, 0.2407, 0.7985]]}}, "notes_on_the_results": {"notes": ["The crystal's relaxation began in space group C2/m with 12 atoms in the primitive cell, and ended within 0.03 Å of the higher symmetry of space group R-3m.", "Through its 6 Se, Ni shares edges with 6 Pt. Through its 6 Se, Pt shares edges with 2 Ni and 4 Pt.", "The strongest bonds, judged by their lengths, form layers, and the shortest contact between those is Se–Se at 3.67 Å.", "No lower state came from starting with parallel or opposed spins.", "It has no gap, as the valence and conduction bands overlap, by at least 0.26 eV.", "With spin–orbit coupling it has no gap, as the valence and conduction bands overlap by at least 0.30 eV. Without it there is none, as they overlap by at least 0.26 eV. The two overlaps come from different k-points, so a change in them needn't all be the coupling's."]}, "run_times": {"relaxation_and_ground_state": ["The learned potential PET-OMat, first guess at the structure, which DFT may not use (12 atoms): 12 s on 4 vCPUs (AMD EPYC).", "r²SCAN+rVV10 single point (12 atoms, 36 k-points, spin-polarised): 24 s on 4 vCPUs (AMD EPYC).", "r²SCAN+rVV10 single point, 8 runs (light settings): from 7 s (12 atoms, 5×5×5 k-mesh) to 49 s (24 atoms, 64 k-points, spin-polarised) on 16 vCPUs (AMD EPYC), summing to 2.8 min.", "r²SCAN+rVV10 relaxation, 3 runs (12 atoms): from 15 s (4×4×4 k-mesh, 7 steps) to 22 s (144 k-points, 6 steps) on 16 vCPUs (AMD EPYC), summing to 55 s.", "r²SCAN+rVV10 single point with band energies, 3 runs (12 atoms, 192 k-points): from 11 s (bands at 15 k-points) to 27 s (bands at 258 k-points) on 16 vCPUs (AMD EPYC), summing to 50 s.", "r²SCAN+rVV10 single point with density of states (12 atoms, 4×4×4 k-mesh, 8×8×8 k-mesh for the density of states): 14 s on 16 vCPUs (AMD EPYC).", "r²SCAN+rVV10+SOC single point with density of states (12 atoms, 4×4×4 k-mesh, 8×8×8 k-mesh for the density of states): 51 s on 16 vCPUs (AMD EPYC).", "r²SCAN+rVV10+SOC single point with band energies (12 atoms, 4×4×4 k-mesh, bands at 12 k-points): 19 s on 16 vCPUs (AMD EPYC).", "Together these used 97 vCPU-minutes."]}}